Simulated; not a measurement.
{"title": "Selective deposition: MoCl₅ [molybdenum pentachloride] on a layer of the inhibitor SiMe₃(NMe₂) [(dimethylamino)trimethylsilane] on dried amorphous SiO₂, with strained, exposed Si and 1.4 free OH per nm²", "layer": {"each_molecule_binds_by": "SiMe₃(NMe₂) → SiC₃H₉* + C₂H₆N*", "molecules_in_the_full_cell": 1, "molecules_per_nm2": 0.7, "note": "The layer is taken as given here, whether or not it would form and last at a process's temperature."}, "notation": "A star marks what is bound to the surface, and an inhibitor's group is written as its formula in square brackets.", "series": [{"series": "Selective deposition: MoCl₅ [molybdenum pentachloride] on a layer of SiMe₃(NMe₂) [(dimethylamino)trimethylsilane] on each surface", "what_changes": "the surface"}, {"series": "Selective deposition: each precursor on a layer of SiMe₃(NMe₂) [(dimethylamino)trimethylsilane] on dried amorphous SiO₂, with strained, exposed Si and 1.4 free OH per nm²", "what_changes": "the precursor"}, {"series": "Selective deposition: MoCl₅ [molybdenum pentachloride] on a layer of each inhibitor on dried amorphous SiO₂, with strained, exposed Si and 1.4 free OH per nm²", "what_changes": "the inhibitor"}], "method": {"slab": "The slab was cut from a glass that the learned potential PET-MAD-S 1.6 quenched from the melt, and that r²SCAN+rVV10 relaxed to zero stress. Its lower part is held, and the cut bonds there are capped with H or OH. That potential chose which silanols to condense, and annealed the top, and r²SCAN+rVV10 then chose among several forms. Learned potentials proposed the layer's packing. For this record DFT relaxed all but the 34 held atoms of the slab's 117 (Si₃₀C₅H₂₃NO₅₈), in a periodic cell of 12.05 by 12.04 Å at 91° (1.45 nm²) that is 27.5 Å high.", "dft": "Plane-wave PAW DFT, with a cutoff of 540 eV (around which the plane waves fade out), the Γ point alone, Gaussian smearing of 0.01 eV and a dipole correction. Each gas is one molecule in a box, at the same cutoff. Structures were converged on r²SCAN+rVV10's own forces, to 0.05 eV/Å, or at worst 0.1, unless a doubt says otherwise, by our optimiser, in which a learned potential only chooses the next point. Each energy is then a single point with a search for lower electronic states, magnetic ones included. The values in HSE06-D3(BJ), optB88-vdW and rev-vdW-DF2 are such single points on r²SCAN+rVV10's structures, and not those methods' own minima or saddles.", "search": "The structures were proposed by the potential PET-MAD (PET-MAD-S 1.6, learned from r²SCAN without spin), with D3(BJ) added. For binding, the whole precursor was dropped on the layer from up to 32 starts, and the lowest were briefly annealed with the layer. A reaction's own start counts as bound too, unless the potential's way in to it has a hump that would hinder it. A lower start behind such a hump is noted, or listed as a reaction if it binds by over 1.8 eV. Each search's energies count from the lowest, in DFT, of a few forms of the layer alone, among them any lower one that it had itself made. These reactions were searched, unless a note says otherwise: the sort that is fastest on the clean face and up to two others, at the roomiest places that the layer leaves, and the likeliest of a few sorts of attack on the inhibitor. For each, the precursor was lowered into the layer from up to 32 starts, held with its bonds half made, and annealed. The lowest structures were climbed to saddles, or scanned along those bonds. Where the top was low, the precursor was also drawn back out by stages, to look for a higher point on its way in. DFT then converged the best path's top and its products, but didn't follow the path between them. A saddle has a negative curvature in DFT along the reacting bonds, and may have soft unstable motions besides. Where none was reached, the top is a structure that springs held, without the springs' energy, which can lie above or below the true saddle. Where the way in has a top too, the values are for the one whose free energy at 500 K is estimated to be higher, and each rate takes whichever is higher by its own method and temperature. A second learned potential also annealed some of the best structures, and its structure is used where DFT found that clearly lower. A lower pose or path, or another reaction altogether, may exist.", "states": "All of these are r²SCAN+rVV10's, unless a key names another method. An atom's number is its place in the cell, and a bonded neighbour is any atom within about 1.3 times the sum of the covalent radii, which at a saddle can be a mere contact. Energies count from the surface before the step, with any arriving gas far away. Atoms' moments are Hirshfeld's. A slab's gap and edges are those of the whole thin slab at its k-points, surface states and underside included, so they aren't the material's own. The dipole is the whole cell's, and is positive where its positive end is on top. The room above a site is the mean distance to the inhibitors' nearest heavy atom from points 1.5, 3 and 4.5 Å above it, each counted up to 6 Å. Positions are those of the precursor and the atoms that hold it, with the vacuum along +z.", "rates": "Rates are by transition-state theory, from each named method's energies on r²SCAN+rVV10's structures, with a value for each temperature. The spread is the range of the methods' logarithms. rev-vdW-DF2 and optB88-vdW are close kin, so their agreement shows little. Gases are ideal, with their translation, rigid rotation, symmetry number and spin. Calculated vibrations are r²SCAN+rVV10's harmonic ones, of the whole molecule and of the surface's light atoms that it engages. A small imaginary one counts as real, and any under 50 cm⁻¹ is raised to that. Vibrations from the clean face are r²SCAN+rVV10's harmonic ones for the same sort of state without the inhibitor, so they leave out any entropy that crowding takes. Estimated vibrations come from a rule of ours, which turns a gas's rigid motions into soft vibrations and is fitted to calculated ones, so their prefactors are only typical ones. On 919 calculated states, most of them outside that fit, it misses the free energy's thermal part by 12% on average (about 13-fold in a rate at 280 °C), and by far more with bulky ligands, so it's shifted to match a like calculated state where there is one. Every site is taken to cover 0.2 nm², to match the calculated one, to ignore its neighbours and to trap each molecule that strikes it while it's empty. Desorption follows from that by detailed balance. “At once” marks a constant over kT/h, about 10¹³ s⁻¹, where this theory fails and no spread is given. A reaction's rate is how fast an unreacted site is converted for good, if that were its only reaction. A product can fall back until its by-product leaves, or until a further step uses it up, which is assumed to take a second. Only the time that a site spends unreacted is counted, so a rate can exceed that step's. The rate includes the wait for a molecule, so it can't exceed the collisions, and methods that all reach that limit may still differ on the barrier. Tunnelling, other conformers and a weakly bound molecule's free gliding are left out, so the spread isn't the whole error. These are single steps on an ideal face, and not rates of growth."}, "known_errors": ["This method's transition states missed our check against measurements: r²SCAN+rVV10 put 18 of 19, mostly of small molecules on silicon and metals, lower against the gas than experiments do, and was off by 0.38 eV on average (76% of their mean size, or 3.7 decades in a rate at 250 °C), and rev-vdW-DF2 by 0.30 eV (59%). A second check judged r²SCAN+rVV10's mean errors by pass marks that we fixed beforehand. Its measurements are mostly of small molecules, and its desorptions mostly of weakly bound ones, near 200 K. The 55 free-energy barriers to desorption from metals were 22% off, mostly too high, which passes, but is no better than guessing one value for all (rev-vdW-DF2 was 30% off, mostly too low, and misses). Without Au and Ag r²SCAN+rVV10's error is 32%, which would miss. The 31 on bare oxides and graphite were 18% off, which passes (rev-vdW-DF2 was 29% off, and misses). The 20 prefactors of desorption were 1.5 decades off, mostly too high, which only just passes, but is no better than guessing one value for all. The 16 free-energy barriers to a first reaction on metals were 26% off, mostly too low, which misses (rev-vdW-DF2 was 26% off, mostly too low, and misses). The 14 free-energy barriers to a layer's decomposition on metals were 51% off, mostly too high, which misses, and is no better than guessing one value for all (rev-vdW-DF2 was 50% off, and misses). The worst was four times too high, in a perfect layer that left its fragments no free site, and 3 more layers gave no value. The 10 chances that a precursor reacts at a collision were 4.2 decades off, too high in 8, which misses, and is no better than guessing one value for all (rev-vdW-DF2 was 4.0 decades off, too high in 8, and misses). About half of those references are our estimates from the dose that saturates a face, whereas the calculation is for its best site. The 12 chances that H₂ or CH₄ reacts at a collision with a metal were 1.6 decades off, too high in 12, which passes (rev-vdW-DF2 was 1.0 decades off, too high in 10, and passes). The 43 full layers' densities were 27% off, which misses. On metals the outcome was right for 42 of 43 molecules that react on heating, and 18 of 27 that leave whole, which misses. Another 5 of its slowest cases hadn't ended. No rate was checked for a precursor of Mo, Ru or Hf, on a native oxide, or for any precursor on a layer.", "The layer is one packing in a small periodic cell, on an ideal slab, and a missing molecule repeats in every cell. A real layer has a range of gaps, and boundaries and dirt, and can spread aside to make room. A co-reactant can also change it, as by hydrolysing a silane's remaining ligands. So these numbers don't say whether a real film grows. No barrier in a layer has been checked against a measurement.", "Forty cases on layers were searched again, from another seed and with twice the effort. In r²SCAN+rVV10, 76 bound states moved by 0.06 eV on average (5% of the binding), and three were lower by 0.2 to 0.9 eV. 126 reactions' tops moved by 0.15 eV (13% of their mean distance from the gas's level): 12 were lower by 0.2 to 1.3 eV, and 14 higher by 0.2 to 1.0. So the fastest rate at 250 °C moved over a hundredfold on 17 of 75 faces. Both searches share their potentials and their rules for sites, and can miss the same path.", "Outside the rates, energies are electronic ones, extrapolated to no smearing, with no zero-point, thermal or entropy terms and no spin–orbit coupling. They hold for this slab and coverage, and the slab's size wasn't varied for this case.", "These are calculated steps on ideal slabs, and no forecast of whether or where a film grows, even where the methods agree. A rule that we built on such steps called 22 of 50 published cases of selective deposition rightly (44%), where always saying “no selectivity” gets 25.", "The dried SiO₂ slab isn't in its lowest form. The values here count from the slab as it was prepared, unless they say otherwise."], "doubts": ["This is one patch of 1.5 nm² of one glass, whose sites differ from each other and from other patches'. It has strained small rings, and hollows about 5 Å deep. Its two silanols are a vicinal pair, with no hydrogen bond. One top Si is strongly flattened, and may be unusually reactive."], "on_the_full_layer": {"the_layer_alone": {"room_above_the_roomiest_site_Å": 4.7, "gap_eV": {"r²SCAN+rVV10": 4.19, "HSE06-D3(BJ)": 5.1}, "band_edges_from_the_vacuum_eV": {"r²SCAN+rVV10": {"highest_filled": -5.61, "lowest_empty": -1.42}, "HSE06-D3(BJ)": {"highest_filled": -6.32, "lowest_empty": -1.22}}, "dipole_e_Å": 0.05}, "binding": {"value": {"quantity": "adsorption energy of the whole precursor, which is negative where it binds", "eV": {"r²SCAN+rVV10": -0.88, "HSE06-D3(BJ)": -0.99, "optB88-vdW": -1.13, "rev-vdW-DF2": -0.83}, "agreement": "The slab's 4 methods with dispersion agree on the sign, and span 0.30 eV, or 34% of r²SCAN+rVV10's value."}, "held_by": "hydrogen bonding of its Cl to the face's H", "shortest_distances_Å": {"its Cl to the face's H": 2.48}, "height_of_its_Mo_above_the_undisturbed_layer's_highest_heavy_atom_Å": -0.7, "bader_charge_of_the_bound_molecule_e": -0.19}, "reactions": [{"sort": "scission of its Mo–Cl bond", "equation": "MoCl₅ → MoCl₄* + Cl*", "outcome": "DFT converged a saddle, which in the learned potential leads from the whole precursor to the products. On the way in between the inhibitors, the potential found no hump that lay above both its own top of the reaction and a level 1.1 eV under the gas.", "values": [{"quantity": "energy of the saddle, from the layer and the gas apart", "eV": {"r²SCAN+rVV10": 0.1, "HSE06-D3(BJ)": 0.07, "optB88-vdW": 0.0, "rev-vdW-DF2": 0.23}, "agreement": "The slab's 4 methods with dispersion span 0.23 eV, about a value near zero."}, {"quantity": "barrier, from the bound precursor to the saddle", "eV": {"r²SCAN+rVV10": 0.98, "HSE06-D3(BJ)": 1.06, "optB88-vdW": 1.13, "rev-vdW-DF2": 1.06}, "agreement": "The slab's 4 methods with dispersion span 0.15 eV, or 15% of r²SCAN+rVV10's value."}, {"quantity": "reaction energy with all the products on the surface, from the layer and the gas apart", "eV": {"r²SCAN+rVV10": -1.32, "HSE06-D3(BJ)": -1.55, "optB88-vdW": -1.27, "rev-vdW-DF2": -1.05}, "agreement": "The slab's 4 methods with dispersion agree on the sign, and span 0.50 eV, or 38% of r²SCAN+rVV10's value."}], "states": [{"state": "the reaction's top", "energy_eV": 0.1, "lengths_Å": {"Mo118–O80": 2.06, "Cl121–Si79": 2.39, "Mo118–Cl121": 2.49, "O80–Si79": 2.11}, "height_of_its_Mo_above_the_undisturbed_layer's_highest_heavy_atom_Å": -0.1, "bonded_neighbours_Å": {"Si79": "O94 1.61, O70 1.62, O68 1.66, O80 2.11, Cl121 2.39", "O80": "Si75 1.69, Si79 2.11, Mo118 2.06", "Mo118": "O80 2.06, Cl123 2.24, Cl120 2.26, Cl119 2.31, Cl122 2.35, Cl121 2.49", "Cl121": "Si79 2.39, Mo118 2.49"}, "bader_charges_e": {"Si79": 3.25, "O80": -1.49, "Mo118": 2.17, "Cl121": -0.62}, "moments_muB": {"cell": 1.0, "Mo118": 0.92}, "gap_eV": {"r²SCAN+rVV10": 0.02, "HSE06-D3(BJ)": 0.5}, "dipole_e_Å": -0.22}, {"state": "the products on the surface", "energy_eV": -1.32, "lengths_Å": {"Mo118–O80": 1.79, "Cl121–Si79": 2.06, "Mo118–Cl121": 4.22, "O80–Si79": 3.64}, "height_of_its_Mo_above_the_undisturbed_layer's_highest_heavy_atom_Å": 0.1, "bonded_neighbours_Å": {"Si79": "O70 1.60, O94 1.61, O68 1.63, Cl121 2.06", "O80": "Si75 1.68, Mo118 1.79", "Mo118": "O80 1.79, Cl122 2.25, Cl119 2.26, Cl120 2.30, Cl123 2.36", "Cl121": "Si79 2.06"}, "bader_charges_e": {"Si79": 3.28, "O80": -1.23, "Mo118": 2.22, "Cl121": -0.78}, "moments_muB": {"cell": 1.0, "Mo118": 0.79}, "gap_eV": {"r²SCAN+rVV10": 0.42, "HSE06-D3(BJ)": 1.42}, "dipole_e_Å": -0.36}], "positions_Å": {"the reaction's top": "O68 11.71 6.27 13.41; O70 9.80 5.52 14.83; Si75 13.23 8.53 14.40; Si79 11.34 5.96 15.00; O80 12.43 7.66 15.61; O94 12.36 4.77 15.38; Mo118 12.69 7.88 17.64; Cl119 11.44 9.82 17.43; Cl120 14.56 9.15 17.78; Cl121 10.74 6.39 17.27; Cl122 14.10 6.00 17.59; Cl123 12.19 7.63 19.81"}}, {"sort": "an attack at the N that anchors the inhibitor, with a ligand going to the face's Si", "equation": "[C₂H₆N]* + MoCl₅ → Cl* + [C₂H₆N]MoCl₄", "outcome": "DFT converged a saddle, which in the learned potential leads from the whole precursor to the products. On the way in between the inhibitors, the potential found no hump that lay above both its own top of the reaction and a level 1.1 eV under the gas.", "values": [{"quantity": "energy of the saddle, from the layer and the gas apart", "eV": {"r²SCAN+rVV10": 0.61, "HSE06-D3(BJ)": 0.61, "optB88-vdW": 0.59, "rev-vdW-DF2": 0.74}, "agreement": "The slab's 4 methods with dispersion agree on the sign, and span 0.15 eV, or 25% of r²SCAN+rVV10's value."}, {"quantity": "barrier, from the bound precursor to the saddle", "eV": {"r²SCAN+rVV10": 1.5, "HSE06-D3(BJ)": 1.61, "optB88-vdW": 1.72, "rev-vdW-DF2": 1.57}, "agreement": "The slab's 4 methods with dispersion span 0.22 eV, or 15% of r²SCAN+rVV10's value."}, {"quantity": "reaction energy with all the products on the surface, from the layer and the gas apart", "eV": {"r²SCAN+rVV10": -0.88, "HSE06-D3(BJ)": -0.98, "optB88-vdW": -0.85, "rev-vdW-DF2": -0.74}, "agreement": "The slab's 4 methods with dispersion agree on the sign, and span 0.24 eV, or 27% of r²SCAN+rVV10's value."}, {"quantity": "reaction energy with its last product in the gas, from the layer and the gas apart", "eV": {"r²SCAN+rVV10": -0.29, "HSE06-D3(BJ)": -0.29, "optB88-vdW": -0.17, "rev-vdW-DF2": -0.24}, "agreement": "The slab's 4 methods with dispersion agree on the sign, and span 0.12 eV, or 41% of r²SCAN+rVV10's value."}], "notes": ["HSE06-D3(BJ)'s values are less sure, since the program warned of the reaction's top (dispersion reference change)."], "states": [{"state": "the reaction's top", "energy_eV": 0.61, "lengths_Å": {"Mo118–N110": 2.05, "Cl119–Si71": 2.2, "Mo118–Cl119": 2.61, "N110–Si71": 2.38}, "height_of_its_Mo_above_the_undisturbed_layer's_highest_heavy_atom_Å": 0.1, "bonded_neighbours_Å": {"Si71": "O65 1.63, O78 1.63, O66 1.63, Cl119 2.20, N110 2.38", "N110": "C109 1.47, C111 1.48, Mo118 2.05, Si71 2.38", "Mo118": "N110 2.05, Cl122 2.26, Cl123 2.27, Cl120 2.32, Cl121 2.34, Cl119 2.61", "Cl119": "Si71 2.20, Mo118 2.61"}, "bader_charges_e": {"Si71": 3.23, "N110": -1.18, "Mo118": 2.11, "Cl119": -0.68}, "moments_muB": {"cell": 1.0, "Mo118": 0.84}, "gap_eV": {"r²SCAN+rVV10": 0.68, "HSE06-D3(BJ)": 1.83}, "dipole_e_Å": -0.36}, {"state": "the products on the surface", "energy_eV": -0.88, "lengths_Å": {"Mo118–N110": 1.95, "Cl119–Si71": 2.04, "Mo118–Cl119": 4.16, "N110–Si71": 5.51}, "height_of_its_Mo_above_the_undisturbed_layer's_highest_heavy_atom_Å": 1.6, "bonded_neighbours_Å": {"Si71": "O65 1.61, O78 1.61, O66 1.63, Cl119 2.04", "N110": "C109 1.45, C111 1.45, Mo118 1.95", "Mo118": "N110 1.95, Cl121 2.25, Cl120 2.25, Cl122 2.26, Cl123 2.40", "Cl119": "Si71 2.04"}, "bader_charges_e": {"Si71": 3.3, "N110": -1.04, "Mo118": 2.06, "Cl119": -0.79}, "moments_muB": {"cell": 1.0, "Mo118": 0.96, "N110": -0.12}, "gap_eV": {"r²SCAN+rVV10": 1.46, "HSE06-D3(BJ)": 2.61}, "dipole_e_Å": 0.27}, {"state": "the surface without what leaves", "energy_eV": -0.29, "lengths_Å": {"Cl119–Si71": 2.03}, "bonded_neighbours_Å": {"Si71": "O65 1.61, O78 1.61, O66 1.63, Cl119 2.03", "Cl119": "Si71 2.03"}, "bader_charges_e": {"Si71": 3.3, "Cl119": -0.78}, "gap_eV": {"r²SCAN+rVV10": 5.7, "HSE06-D3(BJ)": 6.58}, "dipole_e_Å": -0.17}]}], "rates": {"celsius": [250, 400, 550], "gas_pressure_Pa": 10, "log10_collisions_with_a_site_per_second": [4.1, 4.1, 4.0], "the_whole_molecule": {"vibrations": "estimated", "entropy_of_adsorption_J_per_mol_K_at_400_C_and_1_bar": -166, "desorption": {"log10_prefactor_per_second_at_400_C": 16.5, "arrhenius_activation_energy_eV_at_400_C": {"r²SCAN+rVV10": 0.74, "rev-vdW-DF2": 0.68, "optB88-vdW": 0.98, "HSE06-D3(BJ)": 0.85}, "log10_rate_constant_per_second": {"r²SCAN+rVV10": [9.4, 11.0, 12.0], "rev-vdW-DF2": [9.9, 11.4, 12.3], "optB88-vdW": [7.0, 9.2, 10.5], "HSE06-D3(BJ)": [8.3, 10.2, 11.3], "spread": [2.9, 2.2, 1.8]}}, "log10_share_of_sites_taken_if_it_did_not_react": {"r²SCAN+rVV10": [-5.2, -6.9, -8.0], "rev-vdW-DF2": [-5.8, -7.3, -8.3], "optB88-vdW": [-2.9, -5.1, -6.5], "HSE06-D3(BJ)": [-4.2, -6.1, -7.3], "spread": [2.9, 2.2, 1.8]}}, "reactions": [{"equation": "MoCl₅ → MoCl₄* + Cl*", "note": "By r²SCAN+rVV10 at 400 °C its product mostly falls back, so its rate rests on the assumed further step, and would be higher if that is quicker.", "vibrations": "calculated and from the clean face and estimated", "over_its_transition_state_from_the_bound_molecule": {"log10_prefactor_per_second_at_400_C": 11.6, "arrhenius_activation_energy_eV_at_400_C": {"r²SCAN+rVV10": 0.96, "rev-vdW-DF2": 1.03, "optB88-vdW": 1.11, "HSE06-D3(BJ)": 1.04}, "log10_rate_constant_per_second": {"r²SCAN+rVV10": [2.4, 4.5, 5.8], "rev-vdW-DF2": [1.7, 3.9, 5.3], "optB88-vdW": [1.0, 3.3, 4.8], "HSE06-D3(BJ)": [1.6, 3.9, 5.3], "spread": [1.4, 1.2, 1.0]}}, "log10_reverse_rate_constant_per_second": {"r²SCAN+rVV10": [-1.1, 1.9, 3.8], "rev-vdW-DF2": [0.3, 3.0, 4.7], "optB88-vdW": [0.4, 3.0, 4.7], "HSE06-D3(BJ)": [-2.9, 0.5, 2.7], "spread": [3.3, 2.5, 2.0]}, "log10_rate_of_first_reaching_its_product_per_site_per_second": {"r²SCAN+rVV10": [-2.9, -2.5, -2.2], "rev-vdW-DF2": [-4.1, -3.4, -3.0], "optB88-vdW": [-1.9, -1.8, -1.6], "HSE06-D3(BJ)": [-2.5, -2.2, -2.0], "spread": [2.2, 1.6, 1.4]}, "log10_rate_per_site_per_second_if_it_were_the_only_reaction": {"r²SCAN+rVV10": [-2.9, -4.4, -6.0], "rev-vdW-DF2": [-4.6, -6.4, -7.7], "optB88-vdW": [-2.5, -4.8, -6.3], "HSE06-D3(BJ)": [-2.5, -2.9, -4.7], "spread": [2.1, 3.5, 3.0]}}, {"equation": "[C₂H₆N]* + MoCl₅ → Cl* + [C₂H₆N]MoCl₄, where the inhibitor's group is in square brackets", "vibrations": "estimated", "over_its_transition_state_from_the_bound_molecule": {"log10_prefactor_per_second_at_400_C": 11.6, "arrhenius_activation_energy_eV_at_400_C": {"r²SCAN+rVV10": 1.47, "rev-vdW-DF2": 1.55, "optB88-vdW": 1.69, "HSE06-D3(BJ)": 1.58}, "log10_rate_constant_per_second": {"r²SCAN+rVV10": [-2.5, 0.6, 2.6], "rev-vdW-DF2": [-3.3, 0.0, 2.1], "optB88-vdW": [-4.7, -1.0, 1.3], "HSE06-D3(BJ)": [-3.6, -0.2, 1.9], "spread": [2.2, 1.6, 1.3]}}, "log10_reverse_rate_constant_per_second": {"r²SCAN+rVV10": [-1.7, 1.6, 3.7], "rev-vdW-DF2": [-1.6, 1.7, 3.8], "optB88-vdW": [-1.2, 2.0, 4.0], "HSE06-D3(BJ)": [-2.6, 0.9, 3.1], "spread": [1.4, 1.1, 0.9]}, "desorption_of_its_by_product": "at once", "log10_chance_that_a_colliding_molecule_reacts_before_it_leaves": {"r²SCAN+rVV10": [-11.9, -10.4, -9.4], "rev-vdW-DF2": [-13.2, -11.4, -10.2], "optB88-vdW": [-11.7, -10.2, -9.2], "HSE06-D3(BJ)": [-12.0, -10.4, -9.4], "spread": [1.5, 1.2, 1.0]}, "log10_rate_per_site_per_second_if_it_were_the_only_reaction": {"r²SCAN+rVV10": [-7.8, -6.3, -5.3], "rev-vdW-DF2": [-9.1, -7.3, -6.2], "optB88-vdW": [-7.6, -6.1, -5.2], "HSE06-D3(BJ)": [-7.8, -6.3, -5.3], "spread": [1.5, 1.2, 1.0]}}]}}, "run_times": ["annealing of the layer with the learned potential PET-MAD and D3(BJ) (117 atoms): 279 s on 16 vCPUs (Intel Xeon).", "search for the precursor's poses on the layer with the learned potential PET-MAD and D3(BJ) (123 atoms): 891 s on 16 vCPUs (AMD EPYC).", "search for the precursor's reaction in the layer with the learned potential PET-MAD and D3(BJ), 2 runs (123 atoms): 2,478 to 2,878 s each on 16 vCPUs (AMD EPYC).", "r²SCAN+rVV10 relaxation of a molecule in the DFT code, with the learned potential PET-MAD choosing the steps (6 atoms): 104 s on 8 vCPUs (AMD EPYC).", "r²SCAN+rVV10 single point of a molecule in the DFT code, with a search for lower electronic states (6 atoms): 59 s on 8 vCPUs (AMD EPYC).", "r²SCAN+rVV10 relaxation, with the learned potential PET-MAD choosing the steps, 9 runs (109 to 123 atoms): 61 to 262 s each on 16 vCPUs (AMD EPYC, Intel Xeon).", "anneals by molecular dynamics, and relaxations with a learned potential, and not DFT, 4 runs (123 atoms): 123 to 170 s each on one shared H100.", "r²SCAN+rVV10 single point, with a search for lower electronic states, 7 runs (109 to 123 atoms): 108 to 342 s each on 16 vCPUs (AMD EPYC, Intel Xeon).", "r²SCAN+rVV10 search for a saddle in the DFT code, with the learned potential PET-MAD choosing the steps, 2 runs (123 atoms): 251 to 828 s each on 16 vCPUs (AMD EPYC).", "r²SCAN+rVV10 relaxation of a molecule in the DFT code, with the learned potential PET-MAD choosing the steps (14 atoms): 244 s on 16 vCPUs (Intel Xeon).", "r²SCAN+rVV10 single point of a molecule in the DFT code, with a search for lower electronic states (14 atoms): 72 s on 16 vCPUs (AMD EPYC).", "rev-vdW-DF2 single point, with a search for lower electronic states (117 atoms): 69 s on 16 vCPUs (AMD EPYC).", "optB88-vdW single point, with a search for lower electronic states (117 atoms): 40 s on 16 vCPUs (AMD EPYC).", "HSE06-D3(BJ) single point, with a search for lower electronic states (117 atoms): 648 s on 16 vCPUs (Intel Xeon).", "rev-vdW-DF2 single point of a molecule in the DFT code, with a search for lower electronic states (6 atoms): 35 s on 8 vCPUs (AMD EPYC).", "optB88-vdW single point of a molecule in the DFT code, with a search for lower electronic states (6 atoms): 36 s on 8 vCPUs (AMD EPYC).", "HSE06-D3(BJ) single point of a molecule in the DFT code, with a search for lower electronic states (6 atoms): 16 s on one H200.", "rev-vdW-DF2 single point of a molecule in the DFT code, with a search for lower electronic states (14 atoms): 31 s on 16 vCPUs (AMD EPYC).", "optB88-vdW single point of a molecule in the DFT code, with a search for lower electronic states (14 atoms): 139 s on 16 vCPUs (Intel Xeon).", "HSE06-D3(BJ) single point of a molecule in the DFT code, with a search for lower electronic states (14 atoms): 157 s on 16 vCPUs (Intel Xeon).", "rev-vdW-DF2 single points on 6 structures in the DFT code, with a search for lower electronic states (123 atoms): 537 s on 16 vCPUs (AMD EPYC).", "optB88-vdW single points on 6 structures in the DFT code, with a search for lower electronic states (123 atoms): 780 s on 16 vCPUs (AMD EPYC).", "HSE06-D3(BJ) single points on 6 structures in the DFT code, with a search for lower electronic states (123 atoms): 2,234 s on 16 vCPUs (AMD EPYC).", "r²SCAN+rVV10 force constants by finite differences in the DFT code, 2 runs (117 to 123 atoms): 301 to 4,077 s each on 16 vCPUs (AMD EPYC, Intel Xeon).", "r²SCAN+rVV10 force constants by finite differences in the DFT code (6 atoms): 446 s on 8 vCPUs (AMD EPYC)."]}